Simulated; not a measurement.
{"formula": "Co2Zn", "space_group": "C2/m", "property": "magnetocrystalline anisotropy and orbital moments", "method": {"name": "r²SCAN with spin–orbit coupling, in the projected form, by second variation, summed by tetrahedra, without the spins' canting", "program": "dft", "known_error": "On 20 ferromagnetic metals in our tests, given their measured structures and orders, it had the measured easy direction for 16 and the anisotropy constant within a factor of two for 10, but another order can reverse its sign. r²SCAN has no unique form for spins that can tilt. On 60 random magnets with small cells, in the DFT code but with smearing, older PAW data and coarser k-meshes, the spin–orbit part in its multicollinear form, which we trust less, differed from the projected form's by a median of 21%, and had the other sign for 6."}, "notes": ["The anisotropy field is 2K/M, the magnetic hardness is √(K/μ₀M²), and the bound on the energy product is for a coercivity as large as that field.", "The anisotropy is for 0 K, and includes the dipolar energy. We haven't tested the orbital moments against measurements.", "An element's sites are numbered as they come in the structure.", "The remaining notes are on the crystal's structure and ground state.", "r²SCAN puts the magnetic metals Cr, Fe and Co too low in energy beside many of their compounds, so one that has been made can seem unstable, most of all where that element is among its competing phases.", "r²SCAN can give a metal moments that are too large, or that the real one lacks, and can choose the wrong order."], "caution": "The crystal's structure or ground state is in some doubt; see the notes after the results.", "values": {"anisotropy_constant_MJ_per_m3": 0.29, "anisotropy_energy_meV_per_magnetic_atom": 0.031, "easy_axis": "b", "hard_axis": "[1 0 0.12]", "direction_is_clear_of_the_k_point_error": true, "anisotropy_field_T": 0.65, "magnetic_hardness_parameter": 0.54, "bound_on_the_energy_product_kJ_per_m3": 248, "spin_magnetisation_T": 1.12, "orbital_moments_μB": {"spins along b": {"Co1": 0.087, "Co2": 0.089}, "spins along [0.12 0 1]": {"Co1": 0.077, "Co2": 0.09}}}, "structure": {"cell": {"a": 9.33, "b": 2.54, "c": 6.025, "beta": 105.44}, "sites": [["Co", "4i", 0.026, 0, 0.2918], ["Co", "4i", 0.3663, 0, 0.9734], ["Zn", "4i", 0.309, 0, 0.3594]], "relaxed_in": "r²SCAN", "starting_structure": "a calculated one from the Alexandria database"}, "ground_state": {"method": "r²SCAN", "program": "dft", "energy_above_hull_meV_per_atom": 83, "magnetic_order": "ferromagnetic"}, "notes_on_the_results": {"notes": ["Spin–orbit coupling is added to the collinear state by second variation. In r²SCAN the spin moments within atomic spheres are Co1 1.73, Co2 1.86, Zn −0.05 μB.", "The easiest direction is b. Spins along [0.12 0 1] cost 0.0312 meV per magnetic atom more, and along [1 0 0.12], the hardest, 0.1080. The barrier between the first two is K = 0.290 MJ/m³, to within about 0.018 from the k-points and how they are summed.", "In meV per magnetic atom, the energy along [0.12 0 1] less that along b is made of +0.0180 from spin–orbit coupling in second variation with smearing, −0.0008 from removing the smearing and +0.0140 from the dipolar fields between the atoms (without a sample's shape). Half the change in each element's spin–orbit energy is Co +0.0288, Zn −0.0099. That splits what two elements cause together equally between them, and would add up to the first part if second order were exact.", "Orbital moments are means over a site's atoms, projected on orthogonalised (Löwdin) atomic orbitals, in second variation, and positive where parallel to the atom's spin.", "The dipolar part is summed over the spin density of the run without spin–orbit coupling. It leaves out each atom's field on itself, taking an atom to be all the points that lie nearest to it. With touching spheres as the atoms, it would be +0.0136 meV per magnetic atom, in place of +0.0140.", "In its projected form, r²SCAN sees the spin density only along the direction that is being tested, so a tilt of the spins away from that direction has no exchange field. Symmetry lets the spins cant when they lie along some of these directions. The projected form leaves out the energy of that canting, which can exceed the whole anisotropy, and reverse its sign.", "The finest k-mesh has 5,184 points. The directions' energies are summed on it by tetrahedra, which have no smearing but converge more slowly with the k-mesh. The density, the spin and orbital moments and the elements' shares have a Gaussian smearing of 0.1 eV. The PAW data and the cutoff, of 561 eV, are the defaults of the DFT code.", "The remaining notes are on the crystal's structure and ground state.", "Another structure of this formula, one from Alexandria in space group I4/mmm, lies 33 meV per atom below the crystal."]}, "run_times": {"this_property": ["r²SCAN single point (6 atoms, 648 k-points, spin-polarised): 66 s on 4 vCPUs (Intel Xeon).", "NumPy and SciPy, dipolar sum over the spin density: 6 s on 4 vCPUs (Intel Xeon).", "r²SCAN single point with force-theorem magnetic anisotropy, continued from the converged state (6 atoms, 648 k-points, 5,184-point k-mesh for the non-self-consistent bands, spin-polarised): 12 min on 4 vCPUs (Intel Xeon).", "Together these used 54 vCPU-minutes."]}}